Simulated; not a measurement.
{"formula": "FePt6Au", "space_group": "P4/mmm", "property": "magnetic ground state among collinear orders", "method": {"name": "r²SCAN", "program": "dft", "known_error": "On metals of V to Ni other than oxides and halides in our tests, it told rightly whether a magnet has a net moment or is an antiferromagnet in 82 of 96, made strong magnets' net moments 14% too large on average, and gave moments to 13 of 22 that have no magnetic order. Its competing phases and elements may have used any of our builds. Put on one zero, their energies agreed within 0.13 meV per atom in nine of ten, but about one magnetic run in fifty ended in another state."}, "notes": ["The moments are spins alone, and a site's is that within a sphere whose radius is about 0.4 of its atom's shortest bond.", "A label such as Pt1 counts that element's sites, in the structure's order.", "The values with spin–orbit coupling rest on a further run, with no atom moved and the spins started along c. All the others leave it out.", "The polarisation is averaged over about 0.1 eV.", "Moments that are too large can reverse the polarisation's sign, as they do in iron.", "r²SCAN puts the magnetic metals Cr, Fe and Co too low in energy beside many of their compounds, so one that has been made can seem unstable, most of all where that element is among its competing phases.", "In our tests r²SCAN made most magnetic metals' net moments too large, a few by over half. A weak moment can be several times too large, and even a large one may not be real."], "caution": "Some of these results are doubtful; see the notes after them.", "values": {"magnetic_order": "ferromagnetic", "kind_of_order_is_decided_in_this_method": true, "net_moment_μB_per_formula_unit": 5.16, "magnetisation_T": 0.49, "site_moments_μB": {"Fe": 3.55, "Pt1": 0.35, "Pt2": 0.22, "Pt3": 0.3}, "spin_polarisation_at_fermi_level_percent": 0, "with_spin_orbit": {"sizes_of_spin_moments_μB": {"Fe": 3.53, "Pt": {"from": 0.21, "to": 0.33}}, "net_spin_moment_μB_per_formula_unit": 4.99}, "without_it_on_the_same_k_points": {"sizes_of_spin_moments_μB": {"Fe": 3.55, "Pt": {"from": 0.23, "to": 0.35}}, "net_spin_moment_μB_per_formula_unit": 5.15}, "list_of_orders": [{"order": "parallel spins", "energy_meV_per_magnetic_atom": 0}, {"order": "spins opposed in none of the Fe–Fe pairs at 3.93 Å and half at 7.88 Å", "energy_meV_per_magnetic_atom": 28}, {"order": "spins opposed in none of the Fe–Fe pairs at 3.93 Å and all at 7.88 Å", "energy_meV_per_magnetic_atom": 63}, {"order": "spins opposed in half of the Fe–Fe pairs at 3.93 Å and all at 7.88 Å", "energy_meV_per_magnetic_atom": 91}, {"order": "spins opposed in all of the Fe–Fe pairs at 3.93 Å and all at 7.88 Å", "energy_meV_per_magnetic_atom": 104}]}, "structure": {"cell": {"a": 3.932, "c": 7.881}, "sites": [["Fe", "1a", 0, 0, 0], ["Pt", "1c", 0.5, 0.5, 0], ["Pt", "1d", 0.5, 0.5, 0.5], ["Pt", "4i", 0, 0.5, 0.2375], ["Au", "1b", 0, 0, 0.5]], "relaxed_in": "r²SCAN", "starting_structure": "a calculated one from the Alexandria database"}, "ground_state": {"method": "r²SCAN", "program": "dft", "energy_above_hull_meV_per_atom": 32}, "notes_on_the_results": {"notes": ["By their coarse meshes of k-points, the list's energies can be several meV off.", "This is the lowest state found from nine collinear starts. The list's distances and energies, per Fe, are from rougher runs with fewer k-points, on the structure relaxed from parallel spins. With the full k-points, and relaxed only where that promised a gain, the best other state of short period (spins opposed in none of the pairs at 3.93 Å and all at 7.88 Å) lies 72 meV per Fe higher. An order that turns over less often, as with two layers up and two down, or unevenly, as with one spin in four, lies closer to parallel spins, at +39 meV per Fe with the full k-points, but isn't counted as the best other state. The list leaves out further states, from +93 up."]}}